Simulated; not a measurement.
{"formula": "CaCoF5", "space_group": "P2_1/c", "property": "magnetic ordering temperature, exchange couplings and magnons", "method": {"name": "r²SCAN+U (U = 2.3 eV on Co) fit to collinear orders' energies, with a classical Monte Carlo", "program": "The DFT code and UppASD 6.0.2", "known_error": "On oxides and fluorides with a U it was mostly too low, and came within a quarter of the measured ordering temperature for 7 of 9 in our first test but only 1 of 11 in a second, where it gave 0.1 to 2 times the measured one, and it was far too high for a ferromagnetic iodide."}, "notes": ["The couplings are from the energies of collinear orders, with the relaxed crystal held. 25 runs were made, in cells of up to 56 atoms. The k-meshes have 12 to 24 points.", "The magnons are from linear spin-wave theory without anisotropy.", "The Curie–Weiss temperature is much rougher than an ordering temperature, and can have the wrong sign where couplings compete.", "A coupling's neighbours are the number of such pairs that an atom of its first site has, on average.", "With the same couplings, quantum spins S would have mean-field and Curie–Weiss temperatures (S + 1)/S times as large as these classical ones.", "With a U the couplings and magnons may still be too strong. Classical spins order too low, which can hide that in the temperature.", "The remaining notes are on the crystal's structure and ground state.", "In our tests on five chlorides and bromides, the gap in r²SCAN with a U was up to 1.5 eV too narrow. We have tested no fluoride, whose gap may be several eV too narrow.", "r²SCAN+U can choose the wrong magnetic order, or give one to a crystal that really has none."], "caution": "Some of these results are doubtful; see the notes after them.", "structure": {"cell": {"a": 5.488, "b": 9.962, "c": 7.569, "beta": 109.88}, "sites": [["Ca", "4e", 0.0322, 0.0212, 0.2576], ["Co", "4e", 0.3911, 0.2467, 0.5993], ["F", "4e", 0.1016, 0.1215, 0.555], ["F", "4e", 0.143, 0.114, 0.0034], ["F", "4e", 0.326, 0.64, 0.3606], ["F", "4e", 0.3474, 0.2001, 0.3376], ["F", "4e", 0.3876, 0.6049, 0.8086]], "relaxed_in": "r²SCAN+U (U = 2.3 eV on Co)", "starting_structure": "a calculated one from the Alexandria database"}, "values": {"neel_temperature_K": null, "mean_field_temperature_K": 141, "curie_weiss_temperature_K": -145, "model_keeps_the_order": true, "magnon_bandwidth_meV": 18, "fastest_magnon_speed_km_per_s": 10, "slowest_magnon_speed_km_per_s": 0.81, "mean_spins_with_what_they_induce_μB": {"Co": 4.0}, "chief_couplings": [{"pair": "Co–Co", "distance_Å": 3.79, "neighbours": 2, "spins": "opposed", "J_meV": -18.0}, {"pair": "Co–Co", "distance_Å": 5.39, "neighbours": 1, "spins": "opposed", "J_meV": -0.04}, {"pair": "Co–Co", "distance_Å": 5.44, "neighbours": 2, "spins": "parallel", "J_meV": 0.02}, {"pair": "Co–Co", "distance_Å": 5.49, "neighbours": 2, "spins": "parallel", "J_meV": 0.0}, {"pair": "Co–Co", "distance_Å": 5.51, "neighbours": 1, "spins": "opposed", "J_meV": -0.05}, {"pair": "Co–Co", "distance_Å": 5.51, "neighbours": 2, "spins": "opposed", "J_meV": -0.02}, {"pair": "Co–Co", "distance_Å": 6.36, "neighbours": 1, "spins": "opposed", "J_meV": -0.32}, {"pair": "Co–Co", "distance_Å": 6.46, "neighbours": 1, "spins": "opposed", "J_meV": -0.42}, {"pair": "Co–Co", "distance_Å": 7.42, "neighbours": 2, "spins": "parallel", "J_meV": -0.17}, {"pair": "Co–Co", "distance_Å": 7.47, "neighbours": 2, "spins": "parallel", "J_meV": 0.01}, {"pair": "Co–Co", "distance_Å": 7.57, "neighbours": 2, "spins": "parallel", "J_meV": -0.13}, {"pair": "Co–Co", "distance_Å": 7.57, "neighbours": 1, "spins": "opposed", "J_meV": 0.0}, {"pair": "Co–Co", "distance_Å": 7.65, "neighbours": 2, "spins": "parallel", "J_meV": 0.0}, {"pair": "Co–Co", "distance_Å": 7.67, "neighbours": 1, "spins": "opposed", "J_meV": 0.0}, {"pair": "Co–Co", "distance_Å": 7.69, "neighbours": 2, "spins": "parallel", "J_meV": 0.0}]}, "ground_state": {"method": "r²SCAN+U", "program": "dft", "energy_above_hull_meV_per_atom": 14, "magnetic_order": "antiferromagnetic"}, "notes_on_the_results": {"notes": ["They are fitted to E = −Σ J e·e over pairs of unit vectors, so a positive J favours parallel spins. There are 15 couplings, out to 7.7 Å, which take in those of longer bonds. The fit has no separate term for one bond within that reach, at 7.65 Å, so its coupling is either missing or taken in by others. The fit misses the energies by 0.00 meV per spin, where those energies span 37 meV per spin.", "All of one atom's couplings add up to: Co +36.3 meV. In such a sum each counts as positive where it favours this order. In the model, parallel spins lie 37 meV per spin above this order, with the structure held.", "In the model this order is stable against every small turn, so no spiral, canting or other order lies lower.", "In a classical Monte Carlo (UppASD) it orders at 22 K, against 141 K in mean field. Its couplings of over a twentieth of the strongest join the spins only into chains. The Monte Carlo's figure then rests on what little holds the order together, and on the shape of the sample that was simulated, so it isn't given as a value. Whether and where the real crystal orders would also depend on quantum fluctuations and on the anisotropy, which is left out.", "The remaining notes are on the crystal's structure and ground state.", "The crystal lies 14 meV per atom above another structure of this formula, one from OQMD in space group C2/c."]}, "run_times": {"this_property": ["r²SCAN+U single point, 25 runs (spin-polarised): from 19 s (28 atoms, 24 k-points) to 70 s (56 atoms, 16 k-points) on 16 vCPUs (Intel Xeon), summing to 16 min.", "UppASD, classical Heisenberg Monte Carlo temperature scan with the model's ground state and spin waves (4 spins and 48 couplings per cell, supercells of some thousands of spins): 33 s on 16 vCPUs (AMD EPYC).", "Together these used 4.5 vCPU-hours."]}}